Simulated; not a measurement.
{"formula": "PbBiO2At", "space_group": "I4mm", "property": "spin–orbit splittings at the band edges", "method": {"name": "r²SCAN with spin–orbit coupling", "program": "dft", "known_error": "In our tests on 11 semiconductors with no atom heavier than tellurium, r²SCAN's split-off energies were typically 5% under the measured ones (in Carrier and Wei, arXiv:cond-mat/0403409), while its gaps are usually too narrow, and its spin splittings have had only one test against measurement (Sakano et al., arXiv:1205.3005)."}, "notes": ["The bands, and so the gap, were made self-consistent with spin–orbit coupling, with no atom moved.", "Coordinates of k are in the reciprocal axes of the conventional cell.", "The remaining notes are on the crystal's structure and ground state.", "Nearly all the compounds of At from which the hull is built are copies of like elements' compounds, so a missing competing phase is likelier than usual.", "Spin–orbit coupling, left out unless a result names it, is strong in At. In our r²SCAN tests it raised four astatides' formation energies by 0.2 eV per At atom, lowered KAtF₄'s by as much, and narrowed the astatides' gaps by up to 0.9 eV.", "The ground state's two gaps alone don't show whether spin–orbit coupling has inverted the bands.", "The gap in r²SCAN is typically 20 to 30% too narrow, by our tests.", "With spin–orbit coupling a gap in r²SCAN is usually too narrow, unless the bands are inverted, so it needn't be nearer the real one than the gap without."], "caution": "Some of these results are doubtful; see the notes after them.", "structure": {"cell": {"a": 4.056, "c": 14.26}, "sites": [["Pb", "2a", 0, 0, 0], ["Bi", "2a", 0, 0, 0.3339], ["O", "4b", 0, 0.5, 0.4083], ["At", "2a", 0, 0, 0.6745]], "relaxed_in": "r²SCAN", "starting_structure": "a guess, made by putting other elements into another crystal's structure, with its cell estimated from like compounds, by learned potentials and a fit to DFT's volumes"}, "values": {"r²SCAN_gap_without_the_coupling_eV": 1.52, "r²SCAN_gap_with_the_coupling_eV": 0.71, "valence_top_at": "zone-boundary point k = (0, 0, 1)", "conduction_bottom_at": "near k = (0.04, 0.04, 1)", "valence_spin_splitting_meV": 0, "valence_spin_splitting_coefficient_α_eV_Å": "under 0.05", "conduction_spin_splitting_meV": 400, "conduction_spin_splitting_coefficient_α_eV_Å": 2.5}, "ground_state": {"method": "r²SCAN", "program": "dft", "energy_above_hull_meV_per_atom": 0, "magnetic_order": "none"}, "notes_on_the_results": {"notes": ["In so narrow a gap the coupling may have inverted the bands, which this calculation doesn't check.", "Without the coupling, the valence edge at the zone-boundary point k = (0.5, 0, 0.5) has three levels within 1.56 eV. With it, the second pair of levels there lies 969 meV lower than the first, and the third 2.26 eV lower. The closest fit to one threefold level has a split-off energy of 1.38 eV. That doesn't count as a value, since levels so far apart may be unrelated, and fit by chance.", "Without the coupling, the conduction edge isn't a threefold level that lies clear of the other bands, so it gets no split-off energy.", "Spins at the valence edge: the band's two branches lie within 1 meV of each other. Near the zone-boundary point k = (0, 0, 1) they have no splitting that is linear in k, or one with a coefficient under 0.05 eV Å.", "Spins at the conduction edge: the band's two branches lie 396 meV apart. The edge lies 0.083 Å⁻¹ from the zone-boundary point k = (0, 0, 1), where time reversal makes them meet, and 100 meV lower than the band there. Near that point they part by 2αk, with a linear coefficient α of 2.53 eV Å across [0 0 1] and next to nothing along it. The spins circle round the point at right angles to k, in Rashba's pattern. Their component along any one axis makes up at most 50% of their squared length, with each direction of k weighted by its splitting squared. Rashba's pattern makes up 100% of the spins' squared length, with the same weights."]}, "run_times": {"this_property": ["r²SCAN+SOC single point with band energies (5 atoms, 72 k-points, with a search for the band edges over many further k-points): 61 s on 16 vCPUs (Intel Xeon)."]}}